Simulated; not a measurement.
{"formula": "BaCe2PdS5", "space_group": "I4/mcm", "property": "magnetic ground state among collinear orders", "method": {"name": "r²SCAN", "program": "dft", "known_error": "On compounds of Ce, Yb and the actinides in our tests, it told rightly whether a magnet has a net moment or is an antiferromagnet in 29 of 41, and gave moments to 30 of 43 that have no magnetic order. Its competing phases and elements may have used any of our builds. Put on one zero, their energies agreed within 0.13 meV per atom in nine of ten, but about one magnetic run in fifty ended in another state."}, "notes": ["r²SCAN leaves the 4f electron of trivalent Ce at the Fermi level, which can make an insulator a metal. A partly filled 4f shell has several states in r²SCAN, and a calculation can end in one that is up to 0.1 eV per atom above the lowest."], "caution": "Some of these results are doubtful; see the notes after them.", "values": {"magnetic_order": "none", "kind_of_order_is_decided_in_this_method": true, "net_moment_μB_per_formula_unit": 0.0}, "structure": {"cell": {"a": 7.744, "c": 13.754}, "sites": [["Ba", "4a", 0, 0, 0.25], ["Ce", "8h", 0.1621, 0.6621, 0], ["Pd", "4b", 0, 0.5, 0.25], ["S", "4c", 0, 0, 0], ["S", "16l", 0.1515, 0.6515, 0.3737]], "relaxed_in": "r²SCAN", "starting_structure": "a calculated one from the Alexandria database"}, "ground_state": {"method": "r²SCAN", "program": "dft", "energy_above_hull_meV_per_atom": 92}, "notes_on_the_results": {"notes": ["No lower state came from starting with parallel or opposed spins. The first, coarse run had moments, which died in the relaxation.", "The ground state's bands, in r²SCAN, touch or overlap only slightly, and that functional can close a real gap."]}}